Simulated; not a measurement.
{"series": "CHCHCHC* → C2H2* + CHC*, on the clean faces of conductors", "what_changes": "the face", "about": "These values are gathered from the members' own records, and the series may have further members that aren't given here. A pair of members is compared in the methods that have both. The methods disagree on it if two put it in opposite orders, each by more than any stated margin, and it's otherwise too close to tell if one is within that margin. Signs are counted likewise. A percentage is null where the mean size is within the margin. Agreement between methods doesn't show that they're right.", "quantities": [{"quantity": "the reaction's energy, in eV", "methods_and_checks": ["Plane-wave PAW DFT. rev-vdW-DF2 made the structures and vibrations, from starts that learned potentials proposed, and r²SCAN+rVV10, optB88-vdW and RPBE are single points on those structures. optB88-vdW is close kin to rev-vdW-DF2, so their agreement shows little, and RPBE has no dispersion, so it binds large fragments too weakly. A star marks what is adsorbed. Each fragment is alone in its cell on a clean face, where a film that grows is crowded and rough. Energies are electronic, with no zero-point energy unless they say so. Against 9 binding energies of H, O and small molecules on Ru, Rh and Ir, derived from measurements, the mean absolute error was 0.33 eV (29% of the mean size) in rev-vdW-DF2, 0.49 (43%) in r²SCAN+rVV10, 0.33 (29%) in optB88-vdW and 0.29 (25%) in RPBE. In rev-vdW-DF2, all of them were too strong. RPBE's error is mostly that of NH₃ and two alkanes, which it binds too weakly or not at all. In rev-vdW-DF2, 7 differences between them of over 0.2 eV (0.61 on average) were 25% off, and 100% had the right sign. So rev-vdW-DF2 missed our pass mark (0.2 eV and 25%, with differences under 50% off and 85% right in sign). Trends between faces are barely tested. No measured case had a halogen, a precursor or a large ligand, or was on Mo or a compound."], "members": [{"member": "C54-TiSi₂(131)", "rev-vdW-DF2": 0.53, "r²SCAN+rVV10": 0.51, "optB88-vdW": 0.53, "RPBE": 0.5}, {"member": "RhAl(110)", "rev-vdW-DF2": -0.07, "r²SCAN+rVV10": -0.28, "optB88-vdW": -0.04, "RPBE": 0.04}], "agreement": {"margin": 0.05, "all methods but RPBE": {"on_each_member's_sign": {"agree": 1, "disagree": 0, "too_close_to_tell": 1}, "on_each_pair's_order": {"agree": 1, "disagree": 0}}, "all methods": {"on_each_member's_sign": {"agree": 1, "disagree": 0, "too_close_to_tell": 1}, "on_each_pair's_order": {"agree": 1, "disagree": 0}}, "r²SCAN+rVV10 against rev-vdW-DF2": {"on_each_member's_sign": {"agree": 2, "disagree": 0}, "on_each_pair's_order": {"agree": 1, "disagree": 0}, "mean_difference": -0.115, "mean_absolute_difference_as_percent_of_the_mean_size": 38.3, "mean_absolute_difference_in_changes_between_members_as_percent_of_their_mean_size": 31.7}, "optB88-vdW against rev-vdW-DF2": {"on_each_member's_sign": {"agree": 1, "disagree": 0, "too_close_to_tell": 1}, "on_each_pair's_order": {"agree": 1, "disagree": 0}, "mean_difference": 0.015, "mean_absolute_difference_as_percent_of_the_mean_size": 5.0, "mean_absolute_difference_in_changes_between_members_as_percent_of_their_mean_size": 5.0}, "RPBE against rev-vdW-DF2": {"on_each_member's_sign": {"agree": 1, "disagree": 0, "too_close_to_tell": 1}, "on_each_pair's_order": {"agree": 1, "disagree": 0}, "mean_difference": 0.04, "mean_absolute_difference_as_percent_of_the_mean_size": 23.3, "mean_absolute_difference_in_changes_between_members_as_percent_of_their_mean_size": 23.3}}}, {"quantity": "the barrier, as the rise from the reactants to the highest of them, the top and the products, in eV", "methods_and_checks": ["Plane-wave PAW DFT. rev-vdW-DF2 made the structures and vibrations, from starts that learned potentials proposed, and r²SCAN+rVV10, optB88-vdW and RPBE are single points on those structures. optB88-vdW is close kin to rev-vdW-DF2, so their agreement shows little, and RPBE has no dispersion, so it binds large fragments too weakly. A star marks what is adsorbed. Each fragment is alone in its cell on a clean face, where a film that grows is crowded and rough. Energies are electronic, with no zero-point energy unless they say so. Against 15 barriers of small molecules on Ru, Rh, Ir and NiAl, derived from measurements (three are those of functionals that match molecular beams, one of them RPBE), the mean absolute error was 0.41 eV (46% of the mean size) in rev-vdW-DF2, 0.50 (55%) in r²SCAN+rVV10, 0.35 (39%) in optB88-vdW and 0.16 (18%) in RPBE. On average rev-vdW-DF2 put the 7 from the gas 0.56 eV (77%) too low, the 5 splittings on the surface 0.29 eV (31%) too low and the 3 recombinations 0.28 eV (22%) too high. In rev-vdW-DF2, 29 differences between them of over 0.2 eV (0.87 on average) were 58% off, and 86% had the right sign. So rev-vdW-DF2 missed our pass mark (0.2 eV and 25%, with differences under 50% off and 85% right in sign). RPBE met it. Trends between faces are barely tested. No measured case had a halogen, a precursor or a large ligand, or was on Mo or a silicide."], "members": [{"member": "C54-TiSi₂(131)", "rev-vdW-DF2": 1.93, "r²SCAN+rVV10": 1.94, "optB88-vdW": 1.85, "RPBE": 2.02}, {"member": "RhAl(110)", "rev-vdW-DF2": 1.39, "r²SCAN+rVV10": 1.34, "optB88-vdW": 1.43, "RPBE": 1.56}], "agreement": {"margin": 0.05, "all methods but RPBE": {"on_each_member's_sign": {"agree": 2, "disagree": 0}, "on_each_pair's_order": {"agree": 1, "disagree": 0}}, "all methods": {"on_each_member's_sign": {"agree": 2, "disagree": 0}, "on_each_pair's_order": {"agree": 1, "disagree": 0}}, "r²SCAN+rVV10 against rev-vdW-DF2": {"on_each_member's_sign": {"agree": 2, "disagree": 0}, "on_each_pair's_order": {"agree": 1, "disagree": 0}, "mean_difference": -0.02, "mean_absolute_difference_as_percent_of_the_mean_size": 1.8, "mean_absolute_difference_in_changes_between_members_as_percent_of_their_mean_size": 11.1}, "optB88-vdW against rev-vdW-DF2": {"on_each_member's_sign": {"agree": 2, "disagree": 0}, "on_each_pair's_order": {"agree": 1, "disagree": 0}, "mean_difference": -0.02, "mean_absolute_difference_as_percent_of_the_mean_size": 3.6, "mean_absolute_difference_in_changes_between_members_as_percent_of_their_mean_size": 22.2}, "RPBE against rev-vdW-DF2": {"on_each_member's_sign": {"agree": 2, "disagree": 0}, "on_each_pair's_order": {"agree": 1, "disagree": 0}, "mean_difference": 0.13, "mean_absolute_difference_as_percent_of_the_mean_size": 7.8, "mean_absolute_difference_in_changes_between_members_as_percent_of_their_mean_size": 14.8}}}]}